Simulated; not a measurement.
{"formula": "K3EuSi3O8(OH)2", "space_group": "Pnma", "property": "Bader charges", "method": {"name": "r²SCAN, with Bader's analysis of the density", "program": "our DFT code", "known_error": "In our tests on over 100 crystals, our DFT code's and VASP's mean charges of an element differed by 0.01 e in the median, and by about 0.3 e at most, in perchlorates, where our DFT code's match a calculation with all the electrons."}, "notes": ["Sites are numbered by element in the order of the structure's list, and are given only where an element's atoms differ by 0.05 e or more.", "A Bader charge is not an oxidation state: in a salt it's usually smaller, and in an alloy it also counts how the atoms share the space.", "Our own script averages the atoms' charges, and gives any maximum of the density on a bond between two like atoms of a non-metal or metalloid to those atoms.", "The remaining notes are on the crystal's structure and ground state.", "r²SCAN puts Eu's filled 4f levels too high, which narrows the gap of a compound of divalent Eu or closes it, and its volume can be 5% too small. It also binds trivalent Eu too weakly, by about 0.6 eV for each Eu atom beyond its usual error, in our test against measurement.", "Beside the open 4f shell of trivalent Ce, Eu or Yb, the gap in r²SCAN usually opens at the 4f levels, and was 4 to 8 times too narrow in our tests on five oxides.", "r²SCAN can choose the wrong magnetic order, or give one to a crystal that really has none."], "caution": "The crystal's structure or ground state is in some doubt; see the notes after the results.", "values": {"mean_charges_e": {"K": 0.88, "Eu": 2.19, "H": 0.63, "Si": 3.31, "O": -1.6}, "charges_of_unlike_sites_e": {"O1": -1.6, "O2": -1.58, "O3": -1.59, "O4": -1.61, "O5": -1.52, "O6": -1.7}, "mean_basin_volumes_Å3": {"K": 20.3, "Eu": 15.4, "H": 1.5, "Si": 2.8, "O": 17.8}}, "structure": {"cell": {"a": 13.238, "b": 13.584, "c": 5.932}, "sites": [["K", "4c", 0.1259, 0.25, 0.0723], ["K", "8d", 0.1368, 0.0184, 0.4165], ["Eu", "4c", 0.4574, 0.25, 0.9202], ["H", "8d", 0.0733, 0.0619, 0.8902], ["Si", "4c", 0.2486, 0.25, 0.5743], ["Si", "8d", 0.0982, 0.6006, 0.9155], ["O", "4c", 0.1283, 0.25, 0.5583], ["O", "4c", 0.2925, 0.25, 0.8253], ["O", "8d", 0.0317, 0.6274, 0.1357], ["O", "8d", 0.0411, 0.6246, 0.6835], ["O", "8d", 0.1324, 0.0178, 0.9185], ["O", "8d", 0.2102, 0.6536, 0.9295]], "relaxed_in": "r²SCAN", "starting_structure": "a calculated one from the Materials Project"}, "ground_state": {"method": "r²SCAN", "program": "our DFT code", "energy_above_hull_meV_per_atom": 0, "magnetic_order": "ferromagnetic", "kind_of_order_is_decided_in_this_method": false}, "notes_on_the_results": {"notes": ["The remaining notes are on the crystal's structure and ground state.", "Its Eu has a moment of about 6 μB, which marks it as trivalent, or nearly so. The real trivalent ion has no moment in its ground state, since its orbital moment, which is left out here, cancels its spin. r²SCAN also puts its one empty majority-spin 4f level at or just above the Fermi level, which closes any real gap or makes it far too narrow.", "The magnetic order is undecided, since the lowest states are too close to rank with confidence."]}, "run_times": {"this_property": ["Our DFT code, r²SCAN single point with Bader charges (76 atoms, 40 k-points, spin-polarised): 4.2 min on 16 vCPUs (AMD EPYC)."]}}